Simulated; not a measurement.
{"formula": "Co3RuSb12", "space_group": "R-3", "property": "relaxed structure and formation energy", "method": {"name": "r²SCAN", "program": "dft", "known_error": "On compounds other than oxides and halides in our tests, it missed measured formation enthalpies by 0.06 eV per atom and volumes by 1.6% on average. Its competing phases and elements may have used any of our builds. Put on one zero, their energies agreed within 0.13 meV per atom in nine of ten, but about one magnetic run in fifty ended in another state."}, "notes": ["A learned potential took the relaxation's first steps, and DFT finished it. No distortion of lower symmetry was looked for, except any that an order of spins or orbitals brings, so the crystal may be unstable against one.", "The values with spin–orbit coupling rest on a further run, with no atom moved. All the others leave it out.", "The hull is built from a list of measured and predicted phases of these elements, in the same method. Most of those were relaxed by a learned potential and then loosely by DFT, which in a few left the potential's cell as it was.", "In our tests the cohesive energies of 22 transition metals missed by 0.4 eV per atom on average, and a compound carries its elements' errors in proportion.", "The states at the Fermi level are averaged over about 0.1 eV.", "A label such as Sb1 counts that element's sites, in the structure's order.", "Our list of phases has no other structure of this formula, so none was compared.", "r²SCAN puts the magnetic metals Cr, Fe and Co too low in energy beside many of their compounds, so one that has been made can seem unstable, most of all where that element is among its competing phases. In our tests, the formation energies of CoSb, Co₂P, Zr₂Co, HfCo₂, FeGe, FeSi and Cr₃Si lay about 0.1 to 0.2 eV per atom above measured ones, but those of Pt's alloys with Cr or Fe (CrPt₃, FePt, FePt₃ and Fe₃Pt) lay about as far below."], "structure": {"cell": {"a": 12.932, "c": 7.872}, "sites": [["Co", "9d", 0.5, 0, 0.5], ["Ru", "3b", 0, 0, 0.5], ["Sb", "18f", 0.0061, 0.1743, 0.3257], ["Sb", "18f", 0.0579, 0.6086, 0.7829]], "relaxed_in": "r²SCAN", "before_relaxation": {"source": "a guess, made by putting other elements into another crystal's structure, and relaxing or resizing it with learned potentials", "space_group": "R-3", "cell": {"a": 12.92, "c": 7.871}, "sites": [["Co", "9d", 0.5, 0, 0.5], ["Ru", "3b", 0, 0, 0.5], ["Sb", "18f", 0.0049, 0.1725, 0.3259], ["Sb", "18f", 0.0578, 0.6084, 0.7842]]}}, "values": {"formation_energy_eV_per_atom": -0.139, "energy_above_hull_meV_per_atom": 21, "cohesive_energy_eV_per_atom": 3.33, "band_gap_eV": 0.0, "states_at_fermi_level_per_eV_per_atom": 0.51, "unenhanced_sommerfeld_coefficient_mJ_per_K2_per_mol_of_atoms": 1.21, "density_g_per_cm3": 7.6, "volume_Å3_per_atom": 23.75, "magnetic_order": "none", "formation_energy_with_spin_orbit_eV_per_atom": -0.137, "band_gap_with_spin_orbit_eV": 0.0, "states_at_fermi_level_with_spin_orbit_per_eV_per_atom": 0.51, "dimensions_of_bonding": 3, "is_polar": false, "nearest_neighbours_Å": {"Co–Sb": 2.52, "Ru–Sb": 2.61}, "neighbours": {"Co": "6 Sb (2 at 2.52, 2 at 2.54 and 2 at 2.55 Å) [octahedron, angles 85 to 95°]", "Ru": "6 Sb at 2.61 Å [octahedron, angles 85 to 95°]", "Sb1": "1 Co at 2.52 Å, 1 Ru at 2.61 Å and 2 Sb at 2.89 and 3.01 Å", "Sb2": "2 Co at 2.54 and 2.55 Å (128° apart) and 2 Sb at 2.89 and 3.01 Å"}, "lowest_mixture_of_other_formulas": [{"formula": "CoSb3", "space_group": "Im-3", "share_of_atoms": 0.75, "formation_energy_eV_per_atom": -0.142, "structure_is_from": "the Materials Project"}, {"formula": "RuSb2", "space_group": "Pnnm", "share_of_atoms": 0.188, "formation_energy_eV_per_atom": -0.286, "structure_is_from": "the Materials Project"}, {"formula": "Sb", "share_of_atoms": 0.062}], "energy_above_that_mixture_meV_per_atom": 21}, "notes_on_the_results": {"notes": ["The formation energy is relative to ferromagnetic fcc Co (lower in r²SCAN than its usual form), hcp Ru and rhombohedral Sb.", "The relaxed crystal is itself among the listed phases, one built by analogy with a form of Co₃NiSb₁₂.", "No lower state came from starting with parallel spins."]}, "run_times": {"relaxation_and_ground_state": ["The learned potential PET-OMat, first guess at the structure, which DFT may not use (16 atoms): 7 s on 4 vCPUs (AMD EPYC).", "r²SCAN single point, 2 runs (16 atoms): 18 s (112 k-points, light settings) and 27 s (3×3×3 k-mesh, spin-polarised) on 4 vCPUs (Intel Xeon).", "r²SCAN single point, 3 runs (16 atoms): from 8 s (112 k-points, spin-polarised, light settings) to 22 s (256 k-points) on 16 vCPUs, summing to 40 s.", "r²SCAN relaxation (16 atoms, 5×5×5 k-mesh, 5 steps): 11 s on 16 vCPUs (AMD EPYC).", "r²SCAN single point with band energies (16 atoms, 5×5×5 k-mesh, bands at 107 k-points): 14 s on 16 vCPUs (AMD EPYC).", "r²SCAN single point with density of states (16 atoms, 4×4×4 k-mesh, 8×8×8 k-mesh for the density of states): 29 s on 16 vCPUs (Intel Xeon).", "r²SCAN+SOC single point with density of states (16 atoms, 4×4×4 k-mesh, 8×8×8 k-mesh for the density of states): 88 s on 16 vCPUs (Intel Xeon).", "Together these used 52 vCPU-minutes."]}}